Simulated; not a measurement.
{"formula": "CuGe3P4", "space_group": "Pmn2_1", "property": "relaxed structure and formation energy", "method": {"name": "r²SCAN", "program": "dft", "known_error": "On compounds other than oxides and halides in our tests, it missed measured formation enthalpies by 0.06 eV per atom and volumes by 1.6% on average. Its competing phases and elements may have used any of our builds. Put on one zero, their energies agreed within 0.13 meV per atom in nine of ten, but about one magnetic run in fifty ended in another state."}, "notes": ["A learned potential took the relaxation's first steps, and DFT finished it. No distortion of lower symmetry was looked for, except any that an order of spins or orbitals brings, so the crystal may be unstable against one.", "The hull is built from a list of measured and predicted phases of these elements, in the same method. Most of those were relaxed by a learned potential and then loosely by DFT, which in a few left the potential's cell as it was.", "In our tests the cohesive energies of 22 transition metals missed by 0.4 eV per atom on average, and a compound carries its elements' errors in proportion.", "The states at the Fermi level are averaged over about 0.1 eV.", "A label such as Ge1 counts that element's sites, in the structure's order.", "The formation energy is relative to fcc Cu, diamond Ge and black P (measured enthalpies usually start from red P or else from white P, which lies higher).", "Our list of phases has no other structure of this formula, so none was compared."], "structure": {"cell": {"a": 8.08, "b": 6.311, "c": 6.117}, "sites": [["Cu", "2a", 0, 0.1714, 0], ["Ge", "2a", 0, 0.8217, 0.497], ["Ge", "4b", 0.2478, 0.326, 0.4948], ["P", "2a", 0, 0.1729, 0.3682], ["P", "2a", 0, 0.8298, 0.8826], ["P", "4b", 0.2416, 0.3194, 0.8808]], "relaxed_in": "r²SCAN", "before_relaxation": {"source": "a calculated one from the Alexandria database", "space_group": "Pmn2_1", "cell": {"a": 7.924, "b": 6.525, "c": 6.249}, "sites": [["Cu", "2a", 0, 0.1683, 0], ["Ge", "2a", 0, 0.8244, 0.4977], ["Ge", "4b", 0.2478, 0.3292, 0.4958], ["P", "2a", 0, 0.1663, 0.3636], ["P", "2a", 0, 0.838, 0.8801], ["P", "4b", 0.2404, 0.3234, 0.8791]]}}, "values": {"formation_energy_eV_per_atom": -0.051, "energy_above_hull_meV_per_atom": 62, "cohesive_energy_eV_per_atom": 3.69, "band_gap_eV": 0.0, "states_at_fermi_level_per_eV_per_atom": 0.13, "unenhanced_sommerfeld_coefficient_mJ_per_K2_per_mol_of_atoms": 0.3, "density_g_per_cm3": 4.32, "volume_Å3_per_atom": 19.5, "magnetic_order": "none", "dimensions_of_bonding": 3, "is_polar": true, "nearest_neighbours_Å": {"Cu–P": 2.25, "Ge–P": 2.35}, "neighbours": {"Cu": "4 P (1 at 2.25, 1 at 2.27 and 2 at 2.28 Å) [CuP₄ tetrahedron, angles 107 to 117°]", "Ge1": "4 P (1 at 2.35, 1 at 2.36 and 2 at 2.38 Å) [GeP₄ tetrahedron, angles 105 to 123°]", "Ge2": "4 P (2 at 2.35 and 2 at 2.36 Å) [GeP₄ tetrahedron, angles 106 to 118°]", "P1": "1 Cu at 2.25 Å and 3 Ge at 2.35 Å", "P2": "1 Cu at 2.27 Å and 3 Ge at 2.36 Å", "P3": "1 Cu at 2.28 Å and 3 Ge (1 at 2.35, 1 at 2.36 and 1 at 2.38 Å)"}, "shortest_distances_of_other_pairs_Å": {"Ge–Ge": 3.71, "Cu–Ge": 3.74}, "lowest_mixture_of_other_formulas": [{"formula": "CuGe2P3", "space_group": "Cc", "share_of_atoms": 0.75, "formation_energy_eV_per_atom": -0.142, "structure_is_from": "Alexandria"}, {"formula": "GeP", "space_group": "C2/m", "share_of_atoms": 0.25, "formation_energy_eV_per_atom": -0.024, "structure_is_from": "the Materials Project"}], "energy_above_that_mixture_meV_per_atom": 62}, "notes_on_the_results": {"notes": ["Through its 4 P, Cu shares corners with 12 Ge. Through its 4 P, each Ge shares corners with 4 Cu and 8 Ge (Ge–P–Ge 104 to 119°).", "No moments survive from a start with parallel spins."]}, "run_times": {"relaxation_and_ground_state": ["The learned potential PET-MAD, first guess at the structure, which DFT may not use (16 atoms): 15 s on 4 vCPUs (AMD EPYC).", "r²SCAN single point, 2 runs (16 atoms): 20 s (96 k-points, light settings) and 27 s (36 k-points, spin-polarised) on 4 vCPUs (AMD EPYC).", "r²SCAN single point, 2 runs (16 atoms): 12 s (96 k-points, spin-polarised, light settings) and 14 s (300 k-points) on 16 vCPUs (AMD EPYC).", "r²SCAN relaxation (16 atoms, 120 k-points, 12 steps): 33 s on 16 vCPUs (AMD EPYC).", "r²SCAN single point with band energies (16 atoms, 150 k-points, bands at 148 k-points): 23 s on 16 vCPUs (AMD EPYC).", "Together these used 26 vCPU-minutes."]}}